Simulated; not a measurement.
{"formula": "KH2PO2", "space_group": "C2/c", "property": "band gap", "method": {"name": "HSE06, without phonons or spin–orbit coupling, but for the values that name the coupling", "program": "dft"}, "notes": ["Coordinates of k are in the reciprocal axes of the conventional cell."], "structure": {"cell": {"a": 7.325, "b": 7.235, "c": 7.164, "beta": 117.08}, "sites": [["K", "4e", 0, 0.1428, 0.25], ["H", "8f", 0.1331, 0.4457, 0.9064], ["P", "4e", 0, 0.6781, 0.25], ["O", "8f", 0.1216, 0.2143, 0.6643]], "relaxed_in": "r²SCAN", "starting_structure": "a measured one from the Crystallography Open Database"}, "values": {"band_gap_eV": 6.73, "gap_type": "direct", "valence_top_at": "zone-boundary point k = (0, 1, 0)", "conduction_bottom_at": "zone-boundary point k = (0, 1, 0)", "least_direct_gap_eV": 6.73, "band_gap_with_spin_orbit_eV": 6.73}, "ground_state": {"method": "r²SCAN", "program": "dft", "energy_above_hull_meV_per_atom": 35, "band_gap_eV": 5.71, "magnetic_order": "none"}, "notes_on_the_results": {"notes": ["Spin–orbit coupling doesn't change the gap in r²SCAN on this structure, and so is taken not to change HSE06's."], "on_the_method": {"known_error": "In our tests on 19 crystals other than halides to which it gave over 6 eV, HSE06 missed the measured gap, mostly an edge of absorption, by 0.65 eV on average, and was usually too narrow."}}, "run_times": {"this_property": ["HSE06 single point with band energies (12 atoms, 45 k-points, bands at 5 k-points): 14 s on 16 vCPUs (AMD EPYC).", "r²SCAN+SOC single point with band energies (12 atoms, 75 k-points, with a search for the band edges over many further k-points): 9 s on 16 vCPUs (AMD EPYC).", "Together these used 6.1 vCPU-minutes.", "Of these, the runs added for a study of the band edges with spin–orbit coupling (methods run: r²SCAN+SOC) used 2.4 vCPU-minutes.", "A calculation may also rest on runs that weren't added for it."]}}